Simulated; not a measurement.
{"formula": "KLuW2O8", "space_group": "C2/c", "property": "the optical frequencies, with the atoms that move in each", "method": {"name": "lattice dynamics at Γ, starting from the crystal as relaxed in AM05", "program": "VASP 6.6.1", "run_in": "AM05", "as_run": ["VASP calculated the vibrations at Γ from displacements in AM05, for the relaxed crystal."], "in_general": "The harmonic frequencies at the zone centre of the primitive cell are calculated in the ground state's own method and magnetic order, for a metal or an insulator. They leave out the longitudinal shift, anharmonicity and the rest of the zone, so they can't show that a crystal is stable. Against 15 or more crystals' measurements, r²SCAN's and HSE06's highest frequency was typically 2 or 3% off, more if soft. Our DFT code gives the force constants, or VASP the forces on displaced atoms, from which our own scripts take them. The scripts impose the crystal's symmetry and the acoustic sum rule, and find the modes."}, "notes": ["VASP calculated the vibrations at Γ from displacements in AM05, for the relaxed crystal."], "values": {"lowest_optical_vibration_at_Γ_in_cm⁻¹": 55, "highest_vibration_at_Γ_without_the_longitudinal_shift_in_cm⁻¹": 927}, "structure": {"cell": {"a": 10.714, "b": 10.299, "c": 7.473, "beta": 131.04}, "sites": [["K", "4e", 0, 0.2039, 0.25], ["Lu", "4e", 0, 0.7734, 0.25], ["W", "8f", 0.1972, 0.4997, 0.2331], ["O", "8f", 0.0193, 0.3902, 0.9649], ["O", "8f", 0.1301, 0.0896, 0.6915], ["O", "8f", 0.1914, 0.427, 0.4462], ["O", "8f", 0.2152, 0.1553, 0.1183]], "relaxed_in": "AM05", "starting_structure": "a measured one from the Crystallography Open Database"}, "notes_on_the_results": {"notes": ["Optical vibrations at Γ in cm⁻¹, each with the element that has the largest share of its kinetic energy: 55 (57% Lu), 83 (81% W), 92 (48% Lu), 99 (39% Lu), 99 (42% K), 102 (50% K), 107 (44% K), 107 (62% K), 108 (51% Lu), 113 (61% W), 118 (74% K), 125 (44% K), 130 (51% K), 133 (55% W), 141 (62% K), 145 (33% K), 153 (59% O), 159 (81% O), 168 (71% W), 172 (77% O), 182 (42% W), 196 (48% W), 206 (91% O), 210 (52% W), 212 (61% O), 227 (90% O), 228 (92% O), 251 (56% O), 255 (84% O), 275 (77% O), 277 (90% O), 282 (97% O), 284 (99% O), 294 (95% O), 298 (99% O), 306 (90% O), 316 (96% O), 328 (93% O), 328 (93% O), 339 (87% O), 350 (87% O), 363 (93% O), 368 (93% O), 381 (94% O), 389 (87% O), 405 (96% O), 422 (96% O), 423 (98% O), 426 (98% O), 440 (99% O), 454 (87% O), 513 (100% O), 516 (100% O), 582 (92% O), 595 (92% O), 647 (98% O), 653 (98% O), 710 (95% O), 728 (95% O), 748 (93% O), 767 (93% O), 770 (91% O), 770 (92% O), 795 (92% O), 825 (93% O), 865 (99% O), 897 (97% O), 912 (98% O), 927 (97% O). In a polar crystal these are the transverse frequencies.", "Each element's frequency in cm⁻¹, if one of its atoms moved in every primitive cell, all in step, with the other atoms held, as a root mean square over sites and directions: K 121, Lu 134, W 263 and O 510. The root mean square of all the frequencies at Γ, with the three acoustic ones as zero, is 434 cm⁻¹."]}, "run_times": {"this_calculation": ["VASP, AM05 forces in one displaced cell for Γ phonons, 36 runs (24 atoms, 3×3×3 k-mesh): 6.0 to 16 min each on 16 vCPUs, summing to 4.7 h."]}}